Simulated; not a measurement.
{"formula": "K3PmDy2O6", "space_group": "C2/m", "property": "relaxed structure and formation energy", "method": {"name": "r²SCAN", "program": "our DFT code", "known_error": "On compounds of trivalent lanthanides with 4f in the core in our tests, it missed measured volumes by 1.5% and five formation enthalpies by 0.1 eV per atom on average. Its competing phases and elements may have used any of our builds. Put on one zero, their energies agreed within 0.13 meV per atom in nine of ten, but about one magnetic run in fifty ended in another state."}, "notes": ["A learned potential took the relaxation's first steps, and DFT finished it. No distortion of lower symmetry was looked for, except any that an order of spins or orbitals brings, so the crystal may be unstable against one.", "The hull is built from a list of measured and predicted phases of these elements, in the same method. Most of those were relaxed by a learned potential and then loosely by DFT, which in a few left the potential's cell as it was.", "The density takes Pm's mass number as 145.", "A label such as K1 counts that element's sites, in the structure's order.", "The formation energy is relative to bcc K, double hcp Pm, hcp Dy (taken without spin, though weak 5d moments would lower that metal by about 20 meV per atom in r²SCAN with 4f frozen) and O₂ molecules.", "Our list of phases has no other structure of this formula, so none was compared.", "Pm and Dy are calculated as trivalent, with their 4f electrons held in the core, so those moments and levels are left out. Their PAW files are pslibrary's, regenerated with an added f projector that was set by agreement with VASP.", "Holding 4f in the core leaves false steps in formation energy from one lanthanide to the next. In our tests against measurement, and relative to La₂O₃, the sesquioxides in plain r²SCAN are bound too weakly by 0.4 eV for each Pr, 0.25 for Nd and 0.1 for Sm, and too strongly by up to 0.1 for Tb to Er and 0.2 for Tm. Gd's and Lu's, with 4f in the valence, are 0.15 and 0.2 too weak on that scale. The steps are smaller in alloys. The energy above the hull mostly cancels these steps. A frozen 4f shell overstates the lanthanides' contraction. In our r²SCAN tests against measured cells, insulators' volumes were typically 2% too large with Pr or Nd and 1 to 2% too small with Dy to Tm, against 0.5% too large with Y, La or Lu.", "Promethium has no stable isotope, so this crystal is radioactive.", "The gap in r²SCAN is usually too narrow, but the 4f levels that are left out, above all Pr's and Tb's, can really lie inside a wide gap, and make the real one narrower still."], "structure": {"cell": {"a": 6.06, "b": 10.496, "c": 6.529, "beta": 108.02}, "sites": [["K", "2a", 0, 0, 0], ["K", "4g", 0, 0.3322, 0], ["Pm", "2d", 0, 0.5, 0.5], ["Dy", "4h", 0, 0.1666, 0.5], ["O", "4i", 0.2203, 0, 0.6882], ["O", "8j", 0.2338, 0.3288, 0.6879]], "relaxed_in": "r²SCAN", "before_relaxation": {"source": "a calculated one from the Alexandria database", "space_group": "C2/m", "cell": {"a": 6.109, "b": 10.582, "c": 6.599, "beta": 107.95}, "sites": [["K", "2a", 0, 0, 0], ["K", "4g", 0, 0.3321, 0], ["Pm", "2d", 0, 0.5, 0.5], ["Dy", "4h", 0, 0.1667, 0.5], ["O", "4i", 0.2208, 0, 0.6868], ["O", "8j", 0.2328, 0.3293, 0.6865]]}}, "values": {"formation_energy_eV_per_atom": -2.979, "energy_above_hull_meV_per_atom": 4, "band_gap_eV": 4.35, "gap_is_direct": false, "least_direct_gap_eV": 4.45, "density_g_per_cm3": 5.75, "volume_Å3_per_atom": 16.45, "magnetic_order_without_4f_moments": "none", "dimensions_of_bonding": 3, "is_polar": false, "nearest_neighbours_Å": {"Dy–O": 2.31, "Pm–O": 2.38, "K–O": 2.75}, "neighbours": {"K1": "6 O (2 at 2.76 and 4 at 2.82 Å) [KO₆ octahedron, angles 76 to 104°]", "K2": "6 O (2 at 2.75, 2 at 2.82 and 2 at 2.83 Å) [KO₆ octahedron, angles 76 to 104°]", "Pm": "6 O at 2.38 Å [PmO₆ octahedron, angles 82 to 98°]", "Dy": "6 O at 2.31 Å [DyO₆ octahedron, angles 82 to 97°]", "O1": "2 Dy at 2.31 Å, 1 Pm at 2.38 Å and 3 K (1 at 2.76 and 2 at 2.83 Å)", "O2": "2 Dy at 2.31 Å, 1 Pm at 2.38 Å and 3 K (1 at 2.75 and 2 at 2.82 Å)"}, "shortest_distances_of_other_pairs_Å": {"K–K": 3.49, "Dy–Dy": 3.5, "Pm–Dy": 3.5, "K–Dy": 3.7, "K–Pm": 3.7}, "lowest_mixture_of_other_formulas": [{"formula": "KDyO2", "space_group": "R-3m", "share_of_atoms": 0.667, "formation_energy_eV_per_atom": -3.037, "structure_is_from": "the Materials Project"}, {"formula": "KPmO2", "space_group": "R-3m", "share_of_atoms": 0.333, "formation_energy_eV_per_atom": -2.874, "structure_is_by_analogy": true}], "energy_above_that_mixture_meV_per_atom": 4}, "notes_on_the_results": {"notes": ["Through its 6 O, Pm shares edges with 6 Dy. Through its 6 O, Dy shares edges with 3 Pm and 3 Dy. That count leaves out K.", "No moments survive from a start with parallel spins.", "The band gap is indirect, from Γ to the zone-boundary point k = (0, 1, 0). The least direct gap lies at the zone-boundary point k = (0.5, 0.5, −0.5). Here k is in the reciprocal axes of the conventional cell."]}, "run_times": {"relaxation_and_ground_state": ["The learned potential PET-OMat, first guess at the structure, which DFT may not use (12 atoms): 13 s on 4 vCPUs (AMD EPYC).", "Our DFT code, r²SCAN single point, 2 runs (12 atoms): 19 s (48 k-points, spin-polarised) and 28 s (192 k-points) on 4 vCPUs (Intel Xeon).", "Our DFT code, r²SCAN relaxation (12 atoms, 48 k-points, 6 steps): 16 s on 4 vCPUs (Intel Xeon).", "Our DFT code, r²SCAN single point with band energies (12 atoms, 48 k-points, bands at 118 k-points): 11 s on 16 vCPUs (Intel Xeon).", "Our DFT code, r²SCAN single point with band energies, 2 runs (12 atoms, 48 k-points): 15 s (bands at 27 k-points) and 26 s (bands at 69 k-points) on 4 vCPUs (Intel Xeon).", "Together these used 11 vCPU-minutes."]}}